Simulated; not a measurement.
{"material": "amorphous In₇₅Hf₂₅ oxide", "family": "amorphous oxide semiconductors", "design": {"base": "In", "second": "Hf", "second_percent": 25, "third": null, "third_percent": 0, "fourth": null, "fourth_percent": 0}, "nominal_atomic_percent": {"Hf": 9.52, "In": 28.57, "O": 61.9}, "method": "One cell of this glass, which learned potentials quenched from the melt and DFT then relaxed. One cell's values scatter about the glass's. Springs kept the hot anions from pairing. So fast a quench leaves more disorder than a real glass has, and the composition may really crystallise or unmix. VASP then calculated the cells in r²SCAN+rVV10 at one k-point, without spin. A cell counts as relaxed if no force is over 0.15 eV/Å. A learned potential proposes how the ions follow a strain or a field, and directions in which it slides are pinned. That can leave one cell's modulus a fifth too high. The moduli are Voigt's averages, an upper bound. Neighbours are counted within 1.32 times the cation's usual distance to its three nearest anions, and their means are over the cations. The mean bond length averages each kind of bond's median. The formation energy is from the elements' crystals and molecules, whose runs had their own cutoff and k-meshes, with no correction. The electrons' responses are plain r²SCAN's. ε∞ is from our DFT code, by perturbation theory on a 3×3×3 mesh, with the cells as VASP had relaxed them. The ions' part of κ is VASP's, with Born charges from a finite field at one k-point. The spectrum is VASP's, of independent electrons on a 3×3×3 mesh, with the empty bands raised by HSE06's shift. Tauc's line is fitted where α is 30,000 to 200,000 per cm, and no gap is given where it ends well below the cells' lowest transitions. The index is at 633 nm, from our DFT code's ε∞, with that spectrum's dispersion.", "check_against_measurements": {"summary": "Against measurements on dense films and bulk glasses of oxides and oxynitrides, this method's mean error, and its root-mean-square error in a change, were: density 1% low and 5% (45 cases); Young's modulus 18% low and 21% (29 cases); index 1% high and 3% (34 cases); dielectric constant κ 3% low and 37% (76 cases); Tauc gap 13% low and 23% (31 cases, and 1 with no value). Over amorphous materials of all sorts, they were 1% high and 2% for 50 bond lengths, and 1% high and 13% for 53 coordination numbers. No formation energy or thermal conductivity was compared. Those cases had ε∞ from VASP's finite field at one k-point, so the index and κ with our DFT code's ε∞ haven't been compared with measurements.", "properties": {"density": {"bar": "met", "least_change_taken_as_resolved": "12%"}, "Young's modulus": {"bar": "missed, with an error in a change of 21% (23% among films), against a bar of 11% and 64% for predicting no change", "least_change_taken_as_resolved": "26%"}, "refractive index": {"bar": "missed, with an error in a change of 4.1% among films, against a bar of 3.5% and 19% for predicting no change", "least_change_taken_as_resolved": "7%"}, "dielectric constant κ": {"bar": "missed, with an error in a change of 37% (45% among films), against a bar of 15% and 90% for predicting no change", "least_change_taken_as_resolved": "57%"}, "mean bond length": {"bar": "missed, with an error in a change of 2.7% among films, against a bar of 2% and 22% for predicting no change", "least_change_taken_as_resolved": "4%"}, "mean coordination number": {"bar": "missed, with an error in a change of 13% (15% among films), against a bar of 10% and 69% for predicting no change", "least_change_taken_as_resolved": "17%"}}}, "atoms_in_the_cell": {"Hf": 9, "In": 28, "O": 60}, "density_g_per_cm3": 7.481, "youngs_modulus_gpa": 99.004, "mean_coordination": 5.622, "mean_bond_length_angstrom": 2.138, "formation_energy_ev_per_atom": -2.298, "static_dielectric_constant": 17.144, "refractive_index": 2.122, "bulk_modulus_gpa": 111.401, "shear_modulus_gpa": 36.617, "electronic_dielectric_constant": 4.319, "hse06_gap_between_levels_at_gamma_ev": 3.004, "failures": [], "structure_from_the_learned_potential": {"cubic_cell_side_angstrom": 10.864, "positions_angstrom": {"Hf": [[0.63, 2.196, 8.947], [7.621, 0.944, 2.278], [4.774, 4.083, 5.388], [1.89, 3.92, 0.648], [2.415, 10.319, 9.227], [3.196, 4.864, 8.268], [1.881, 10.829, 6.034], [8.788, 8.794, 2.55], [8.292, 5.223, 4.951]], "In": [[9.721, 1.734, 4.685], [4.786, 1.938, 8.157], [6.035, 0.682, 5.379], [6.344, 7.983, 5.409], [0.269, 7.481, 4.889], [10.716, 0.561, 0.96], [8.338, 0.368, 9.556], [8.023, 2.72, 7.371], [6.96, 5.942, 2.157], [0.289, 7.567, 0.86], [6.037, 5.81, 8.182], [5.313, 8.81, 2.756], [6.713, 3.445, 10.36], [8.539, 7.728, 7.802], [6.979, 8.345, 0.006], [5.575, 9.391, 8.167], [2.286, 9.854, 2.97], [4.976, 2.969, 2.241], [0.723, 7.8, 8.249], [0.877, 4.487, 6.1], [2.009, 2.332, 3.449], [3.522, 7.429, 0.035], [9.292, 10.329, 6.781], [3.205, 7.384, 5.901], [2.959, 6.07, 2.975], [4.963, 0.113, 0.236], [9.867, 3.99, 1.79], [9.718, 4.919, 9.562]], "O": [[9.128, 2.261, 2.785], [4.835, 8.071, 6.839], [1.883, 6.257, 7.398], [1.876, 1.041, 7.774], [3.731, 0.982, 9.686], [6.153, 1.719, 3.509], [10.424, 7.788, 3.049], [2.918, 0.694, 4.513], [4.782, 0.173, 7.072], [4.139, 6.35, 9.229], [0.988, 0.568, 2.627], [1.942, 8.951, 4.899], [10.055, 9.366, 1.008], [10.843, 0.142, 5.597], [6.121, 1.747, 0.85], [0.236, 2.676, 0.077], [4.098, 9.263, 9.892], [8.563, 4.115, 0.197], [6.782, 7.553, 8.989], [5.777, 2.647, 6.333], [2.963, 3.673, 6.604], [6.872, 1.823, 8.912], [1.906, 6.076, 4.762], [3.668, 3.909, 3.708], [7.706, 4.514, 8.562], [10.291, 8.361, 6.596], [1.601, 8.324, 10.089], [8.754, 3.474, 5.615], [9.632, 1.554, 8.317], [9.297, 9.604, 8.737], [2.214, 7.922, 1.918], [10.817, 3.913, 8.028], [5.909, 4.478, 1.186], [6.297, 4.878, 4.34], [0.97, 3.947, 2.489], [8.728, 10.579, 3.479], [6.553, 10.15, 9.878], [4.614, 5.566, 6.663], [7.356, 7.584, 3.603], [4.979, 3.873, 8.934], [7.447, 6.438, 6.447], [10.156, 5.775, 5.575], [9.923, 6.877, 9.066], [8.307, 7.278, 1.099], [6.977, 9.832, 1.684], [4.018, 10.192, 1.881], [8.735, 5.193, 3.027], [4.384, 7.266, 4.012], [5.415, 7.441, 1.154], [0.849, 0.316, 10.032], [2.114, 9.313, 7.495], [7.388, 9.258, 6.792], [0.222, 5.487, 0.391], [8.739, 0.98, 0.566], [3.057, 5.527, 0.997], [3.081, 2.508, 1.486], [2.179, 3.642, 9.488], [8.087, 0.993, 5.988], [5.683, 9.758, 4.507], [0.695, 2.704, 5.059]]}}, "structure_relaxed_by_dft": {"cubic_cell_side_angstrom": 10.867, "positions_angstrom": {"Hf": [[0.633, 2.19, 8.947], [7.622, 0.951, 2.276], [4.778, 4.079, 5.383], [1.887, 3.932, 0.634], [2.412, 10.312, 9.235], [3.198, 4.861, 8.263], [1.902, 10.827, 6.039], [8.8, 8.804, 2.572], [8.299, 5.236, 4.95]], "In": [[9.722, 1.721, 4.683], [4.773, 1.937, 8.156], [6.025, 0.679, 5.377], [6.348, 7.98, 5.41], [0.276, 7.485, 4.9], [10.705, 0.573, 0.965], [8.326, 0.373, 9.555], [8.017, 2.726, 7.364], [6.981, 5.943, 2.147], [0.277, 7.578, 0.846], [6.035, 5.821, 8.182], [5.311, 8.813, 2.754], [6.716, 3.446, 10.366], [8.538, 7.728, 7.812], [7.01, 8.364, 0.009], [5.571, 9.395, 8.176], [2.27, 9.848, 2.967], [4.973, 2.984, 2.242], [0.722, 7.796, 8.252], [0.876, 4.48, 6.096], [2.007, 2.334, 3.445], [3.533, 7.427, 0.037], [9.29, 10.337, 6.791], [3.214, 7.383, 5.91], [2.955, 6.064, 2.975], [4.956, 0.126, 0.246], [9.877, 3.987, 1.789], [9.718, 4.914, 9.56]], "O": [[9.136, 2.252, 2.775], [4.848, 8.062, 6.849], [1.875, 6.253, 7.404], [1.882, 1.03, 7.783], [3.728, 0.976, 9.69], [6.151, 1.719, 3.509], [10.444, 7.803, 3.056], [2.933, 0.706, 4.518], [4.753, 0.165, 7.069], [4.134, 6.351, 9.226], [0.985, 0.571, 2.63], [1.952, 8.96, 4.903], [10.048, 9.382, 1.018], [10.86, 0.151, 5.627], [6.125, 1.754, 0.857], [0.225, 2.683, 0.072], [4.094, 9.26, 9.899], [8.556, 4.138, 0.21], [6.784, 7.554, 9.005], [5.787, 2.649, 6.336], [2.965, 3.662, 6.598], [6.862, 1.828, 8.912], [1.91, 6.077, 4.768], [3.662, 3.921, 3.707], [7.705, 4.516, 8.571], [10.285, 8.364, 6.6], [1.594, 8.341, 10.089], [8.755, 3.476, 5.605], [9.633, 1.555, 8.317], [9.29, 9.602, 8.753], [2.211, 7.917, 1.914], [10.819, 3.911, 8.025], [5.914, 4.485, 1.183], [6.302, 4.875, 4.341], [0.98, 3.959, 2.486], [8.738, 10.593, 3.495], [6.544, 10.162, 9.89], [4.607, 5.561, 6.663], [7.405, 7.568, 3.63], [4.97, 3.874, 8.937], [7.443, 6.429, 6.459], [10.16, 5.777, 5.574], [9.926, 6.875, 9.073], [8.336, 7.292, 1.104], [6.99, 9.839, 1.702], [4.003, 10.185, 1.882], [8.743, 5.184, 3.023], [4.388, 7.264, 4.01], [5.44, 7.446, 1.15], [0.853, 0.324, 10.045], [2.116, 9.305, 7.496], [7.383, 9.264, 6.799], [0.251, 5.491, 0.374], [8.725, 0.993, 0.56], [3.08, 5.521, 0.991], [3.081, 2.514, 1.479], [2.174, 3.634, 9.481], [8.081, 0.99, 5.992], [5.695, 9.754, 4.503], [0.683, 2.707, 5.047]]}}, "run_times": ["r²SCAN response to a field in our DFT code, 4 runs (97 to 100 atoms): 31 to 33 s each on one H100."]}